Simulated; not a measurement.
{"formula": "C5H11N", "space_group": "P2_1/c", "property": "spin–orbit splittings at the band edges", "method": {"name": "r²SCAN with spin–orbit coupling", "program": "dft", "known_error": "In our tests on 11 semiconductors with no atom heavier than tellurium, r²SCAN's split-off energies were typically 5% under the measured ones (in Carrier and Wei, arXiv:cond-mat/0403409), while its gaps are usually too narrow, and its spin splittings have had only one test against measurement (Sakano et al., arXiv:1205.3005)."}, "notes": ["The bands, and so the gap, were made self-consistent with spin–orbit coupling, with no atom moved.", "The crystal has an inversion, which with time reversal keeps every level twofold, so no band's spins are split.", "Coordinates of k are in the reciprocal axes of the conventional cell.", "The remaining notes are on the crystal's structure and ground state.", "In a crystal of molecules, the gap in r²SCAN+rVV10 was typically 35 to 45% narrower than by G₀W₀ in our tests."], "structure": {"cell": {"a": 8.441, "b": 5.137, "c": 11.781, "beta": 97.21}, "sites": [["C", "4e", 0.1297, 0.1654, 0.1215], ["C", "4e", 0.1836, 0.1663, 0.2502], ["C", "4e", 0.2671, 0.5882, 0.7874], ["C", "4e", 0.2707, 0.1038, 0.0566], ["C", "4e", 0.3487, 0.6503, 0.6003], ["H", "4e", 0.0375, 0.0161, 0.1016], ["H", "4e", 0.0747, 0.1482, 0.5938], ["H", "4e", 0.0818, 0.196, 0.2977], ["H", "4e", 0.1789, 0.7481, 0.7751], ["H", "4e", 0.2327, 0.0898, 0.9646], ["H", "4e", 0.2671, 0.1724, 0.7712], ["H", "4e", 0.2613, 0.6905, 0.0801], ["H", "4e", 0.3122, 0.5823, 0.8787], ["H", "4e", 0.3589, 0.2612, 0.07], ["H", "4e", 0.4526, 0.695, 0.5567], ["H", "4e", 0.4597, 0.6984, 0.2491], ["N", "4e", 0.4012, 0.6329, 0.7228]], "relaxed_in": "r²SCAN+rVV10", "starting_structure": "a measured one from the Crystallography Open Database"}, "values": {"r²SCAN_gap_without_the_coupling_eV": 4.73, "r²SCAN_gap_with_the_coupling_eV": 4.73, "valence_top_at": "zone-boundary point k = (0.5, 0, 0)", "conduction_bottom_at": "Γ", "valence_spin_splitting_meV": 0, "valence_spin_splitting_coefficient_α_eV_Å": 0, "conduction_spin_splitting_meV": 0, "conduction_spin_splitting_coefficient_α_eV_Å": 0}, "ground_state": {"method": "r²SCAN+rVV10", "program": "dft", "energy_above_hull_meV_per_atom": 78, "magnetic_order": "none"}, "notes_on_the_results": {"notes": ["Without the coupling, neither edge is a threefold level that lies clear of the other bands, so no split-off energy is given.", "The remaining notes are on the crystal's structure and ground state.", "Its volume ends 7% smaller than in the measured structure from which it began. The calculation leaves out thermal and zero-point expansion."]}, "run_times": {"this_property": ["r²SCAN single point, 2 runs (68 atoms): 6 s (24 k-points) and 8 s (80 k-points) on 16 vCPUs (AMD EPYC).", "r²SCAN single point with band energies, 2 runs (68 atoms, 24 k-points): 7 s (bands at 11 k-points) and 9 s (bands at 58 k-points) on 16 vCPUs (AMD EPYC).", "r²SCAN+SOC single point with band energies (68 atoms, 24 k-points, with a search for the band edges over many further k-points): 19 s on 16 vCPUs (AMD EPYC).", "Together these used 13 vCPU-minutes."]}}